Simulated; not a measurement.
{"formula": "KMgAsO4·6H2O", "space_group": "Pmn2_1", "property": "one free layer's structure and bands, and the energy to peel it off the crystal", "method": {"name": "r²SCAN+rVV10, with HSE06 for the gap that is marked so", "program": "dft", "known_error": "In our tests its exfoliation energies lay within the wide scatter of measurements for three crystals and 35% under the one measurement for a fourth, the gaps of 11 monolayers were on average a fifth narrower than tunnelling spectra give on a substrate (which itself narrows them), and the ionisation energies of three dichalcogenides were within 0.15 eV of the usual values on a substrate, so that with the narrow gaps their affinities came out 0.4 to 0.6 eV too large, while wide-gap BN's ionisation energy was 1.5 eV too small. Those tests were all without HSE06."}, "notes": ["Energies are for each Å² that the layer has in the crystal.", "The layers touch through hydrogen atoms and may be held by hydrogen bonds, which hold none of the crystals in our tests.", "The layer's values leave out spin–orbit coupling.", "The shortest contact between the crystal's layers is H–O.", "The layer was relaxed with about 14 Å of vacuum between its images, keeping its symmetry, and wasn't tested for distortions or unstable vibrations.", "The space group and the ground state are the bulk crystal's, as are the sizes of the errors in the later notes, though their warnings about the method hold for the layer too.", "The remaining notes are on the crystal's structure and ground state.", "The gap in r²SCAN+rVV10 is typically 20 to 30% too narrow, by our tests."], "caution": "Some of these results are doubtful; see the notes after them.", "structure": {"free_layer": {"layer_group_in_its_standard_setting": "pm2_1n", "cell": {"a": 6.79, "b": 10.271, "gamma": 90.0}, "columns": ["element", "x", "y", "height_Å"], "atoms": [["K", 0.0, 0.1008, -1.244], ["K", 0.5, 0.6008, 1.244], ["Mg", 0.0, 0.6444, -2.719], ["Mg", 0.5, 0.1444, 2.719], ["H", 0.1124, 0.6115, -5.111], ["H", 0.8876, 0.6115, -5.111], ["H", 0.344, 0.7165, -3.029], ["H", 0.656, 0.7165, -3.029], ["H", 0.2384, 0.8423, -3.017], ["H", 0.7616, 0.8423, -3.017], ["H", 0.3186, 0.5686, -1.639], ["H", 0.6814, 0.5686, -1.639], ["H", 0.1578, 0.4524, -1.467], ["H", 0.8422, 0.4524, -1.467], ["H", 0.1152, 0.821, -1.07], ["H", 0.8848, 0.821, -1.07], ["H", 0.3848, 0.321, 1.07], ["H", 0.6152, 0.321, 1.07], ["H", 0.3422, 0.9524, 1.467], ["H", 0.6578, 0.9524, 1.467], ["H", 0.1814, 0.0686, 1.639], ["H", 0.8186, 0.0686, 1.639], ["H", 0.2616, 0.3423, 3.017], ["H", 0.7384, 0.3423, 3.017], ["H", 0.156, 0.2165, 3.029], ["H", 0.844, 0.2165, 3.029], ["H", 0.3876, 0.1115, 5.111], ["H", 0.6124, 0.1115, 5.111], ["As", 0.5, 0.8574, -0.943], ["As", 0.0, 0.3574, 0.943], ["O", 0.0, 0.5683, -4.723], ["O", 0.2334, 0.7581, -3.499], ["O", 0.7666, 0.7581, -3.499], ["O", 0.213, 0.52, -2.079], ["O", 0.787, 0.52, -2.079], ["O", 0.5, 0.6983, -1.515], ["O", 0.2917, 0.9287, -1.51], ["O", 0.7083, 0.9287, -1.51], ["O", 0.0, 0.7611, -1.041], ["O", 0.0, 0.352, -0.744], ["O", 0.5, 0.852, 0.744], ["O", 0.5, 0.2611, 1.041], ["O", 0.2083, 0.4287, 1.51], ["O", 0.7917, 0.4287, 1.51], ["O", 0.0, 0.1983, 1.515], ["O", 0.287, 0.02, 2.079], ["O", 0.713, 0.02, 2.079], ["O", 0.2666, 0.2581, 3.499], ["O", 0.7334, 0.2581, 3.499], ["O", 0.5, 0.0683, 4.723]], "relaxed_in": "r²SCAN+rVV10"}, "bulk_crystal": {"cell": {"a": 7.19, "b": 6.21, "c": 10.773}, "sites": [["K", "2a", 0, 0.0976, -0.0052], ["Mg", "2a", 0, 0.1382, 0.3254], ["H", "4b", 0.1016, 0.7937, 0.4681], ["H", "4b", 0.1113, 0.4905, 0.1968], ["H", "4b", 0.1812, 0.8937, 0.6961], ["H", "4b", 0.1846, 0.6647, 0.9147], ["H", "4b", 0.1899, 0.2905, 0.5293], ["H", "4b", 0.2446, 0.865, 0.2054], ["As", "2a", 0, 0.501, 0.7235], ["O", "2a", 0, 0.3975, 0.2067], ["O", "2a", 0, 0.505, 0.8803], ["O", "2a", 0, 0.7542, 0.6654], ["O", "2a", 0, 0.8305, 0.4134], ["O", "4b", 0.1928, 0.3741, 0.6712], ["O", "4b", 0.2042, 0.0182, 0.2107], ["O", "4b", 0.2138, 0.2377, 0.4431]], "relaxed_in": "r²SCAN+rVV10", "starting_structure": "a calculated one from the Materials Project"}}, "values": {"exfoliation_energy_meV_per_Å2": null, "exfoliation_energy_without_relaxing_the_layer_meV_per_Å2": 192.3, "layer_band_gap_eV": null, "layer_spacing_in_the_crystal_Å": 6.21, "shortest_contact_between_layers_Å": 1.6}, "ground_state": {"method": "r²SCAN+rVV10", "program": "dft", "energy_above_hull_meV_per_atom": 22, "magnetic_order": "none"}, "notes_on_the_results": {"notes": ["As the free layer relaxes it breaks or forms bonds (K–O goes from 2.95 to 6.48 Å), so it's no longer the crystal's layer. The state of the free layer is in doubt, since its cell was still changing at our limit on its steps. So the relaxed layer's figures are unreliable, and none is given as a value. Its structure is given as its runs left it.", "The layer changes its shape when it's freed, with atoms moving by up to 4.7 Å.", "In the search for a better stacking of the layers, at least one stacking formed or broke a bond as its atoms relaxed, and is counted as it was before that.", "Where the edges lie is less sure than the gap, since other valleys may come close.", "In HSE06, by the DFT code, at the same positions and without spin–orbit coupling, the layer's gap is 5.80 eV, direct or nearly so. The crystal's gap in HSE06 is 5.97 eV.", "The lowest empty level lies so near the vacuum's that it may be a diffuse state, which spreads out from the layer's faces. Its depth, and so the gap and the affinity, can depend much on the functional."]}, "run_times": {"this_property": ["r²SCAN+rVV10 single point, 10 runs (50 atoms): from 15 s to 33 s (both of those: 60 k-points) on 16 vCPUs (AMD EPYC), summing to 3.4 min.", "r²SCAN+rVV10 relaxation in a fixed cell, 12 runs (50 atoms): from 29 s (12 k-points, cell with vacuum, 6 steps) to 2.3 min (12 k-points, cell with vacuum, 27 steps) on 16 vCPUs (AMD EPYC), summing to 12 min.", "r²SCAN+rVV10 single point with band energies, 2 runs (50 atoms, 12 k-points, cell with vacuum): 20 s (bands at 8 k-points) and 49 s (bands at 29 k-points) on 16 vCPUs (AMD EPYC).", "HSE06 single point with band energies (50 atoms, 4 k-points, bands at 1 k-point, cell with vacuum): 44 s on 32 vCPUs (AMD EPYC).", "HSE06 single point with band energies (50 atoms, 18 k-points, bands at 1 k-point): 33 s on 16 vCPUs (AMD EPYC).", "Together these used 4.8 vCPU-hours."]}}